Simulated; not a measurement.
{"formula": "FeRu3Ir4", "space_group": "C2/m", "property": "orbital make-up of the electronic states", "method": {"name": "r²SCAN, with Löwdin's projections of the states", "program": "our DFT code", "known_error": "In our tests on 61 crystals, our DFT code and VASP agreed within 0.05 eV on a centre and 1 point on a share nine times in ten, but another choice of orbitals often changes a share by 10 to 60% of itself, and typically moves a centre by 0.1 eV, or by 0.3 for an early metal's d and 0.7 for a metal's p."}, "notes": ["Our DFT code projects the states on free atoms' orbitals, made orthogonal by Löwdin's method, and our own script averages over energy, so counts and shares are approximate.", "A shell's centre is the mean energy of the middle 80% of its filled states, over all its element's atoms, and its marks are the means around their 10% and 90% points. Its count includes its share of the bonds, so a formally empty shell has one too.", "Energies are from the Fermi level, and states are counted down to −12 eV. A shell may have gaps between its marks, so its centre is a mean and needn't be a level. Weight in a distant band can pull a mark far out, and the centre too.", "Densities of states are of both spins, and are converged to about 5%, except beside narrow peaks and in dips. Those at the Fermi level are averaged over about 0.1 eV, so beside a steep edge they take in its tail.", "The rest of the states lies in shells that aren't named, such as most elements' outer s, or in no orbital, as between the atoms. Most metals' empty p shells aren't projected on, so their neighbours' counts and shares take in part of that weight.", "These states are calculated without spin–orbit coupling, which would split Ir 5d.", "The remaining notes are on the crystal's structure and ground state.", "r²SCAN puts the magnetic metals Cr, Fe and Co too low in energy beside many of their compounds, so one that has been made can seem unstable, most of all where that element is among its competing phases.", "r²SCAN can give a metal moments that are too large, or that the real one lacks, and can choose the wrong order."], "structure": {"cell": {"a": 17.651, "b": 2.694, "c": 4.644, "beta": 94.79}, "sites": [["Fe", "2a", 0, 0, 0], ["Ru", "2d", 0, 0.5, 0.5], ["Ru", "4i", 0.2483, 0, 0.7524], ["Ir", "4i", 0.1246, 0, 0.3777], ["Ir", "4i", 0.3751, 0, 0.1237]], "relaxed_in": "r²SCAN", "starting_structure": "a calculated one from the Alexandria database"}, "values": {"filled_shells": {"Fe 3d": {"electrons_per_atom": 6.5, "centre_eV": -3.35, "lower_mark_eV": -5.5, "upper_mark_eV": -0.9}, "Ru 4d": {"electrons_per_atom": 7.2, "centre_eV": -3.12, "lower_mark_eV": -6.1, "upper_mark_eV": -0.6}, "Ir 5d": {"electrons_per_atom": 7.8, "centre_eV": -3.86, "lower_mark_eV": -6.5, "upper_mark_eV": -1.0}}, "states_at_the_fermi_level_per_eV_per_atom": 0.88, "mean_states_per_eV_per_atom_in_ranges_from_the_fermi_level": {"−1.5 to 0 eV": 1.03, "−0.3 to 0 eV": 0.92, "0 to 0.3 eV": 0.87, "0 to 1.5 eV": 1.05}, "shares_at_the_fermi_level_percent": {"Ru 4d": 45, "Ir 5d": 39, "Fe 3d": 9, "the rest": 7}, "states_at_the_fermi_level_per_eV_per_atom_of_its_element": {"Fe 3d": 0.64, "Ru 4d": 1.06, "Ir 5d": 0.69}}, "ground_state": {"method": "r²SCAN", "program": "our DFT code", "energy_above_hull_meV_per_atom": 74, "magnetic_order": "antiferromagnetic"}, "notes_on_the_results": {"notes": ["Within 1.5 eV of the Fermi level the density of states, per eV and atom and averaged over about 0.1 eV, is highest (1.42) at +1.40 eV. Within 1.5 eV of the Fermi level it is lowest (0.86) at +0.40 eV."]}, "run_times": {"this_property": ["Our DFT code, r²SCAN single point with density of states (16 atoms, 676 k-points, 4,375-point k-mesh for the density of states, spin-polarised): 7.3 min on 16 vCPUs (AMD EPYC)."]}}